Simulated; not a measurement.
{"formula": "ErCu3O2(SeO3)2Cl", "space_group": "Pmmn", "property": "band gap and magnetic moments under pressure", "method": {"name": "r²SCAN, from cells of slightly less and more volume with the shape and atoms relaxed, at 0 K", "program": "our DFT code", "known_error": "In our tests of r²SCAN on nine mostly stiff crystals without moments, the gap's dE/d ln V was on average 1.0 eV from the measured one and its dE/dP 7 meV per GPa, though a soft crystal's error per GPa can be many times that, and those tests say nothing of a magnet's slopes; none of those tests used our PAW files with 4f in the core."}, "notes": ["With 4f held in the core, the band edges are those of the other electrons, and the real crystal may have a 4f level between them.", "The remaining notes are on the crystal's structure and ground state.", "Er is calculated as trivalent, with its 4f electrons held in the core, so their moment and levels are left out. Its PAW file is pslibrary's, regenerated with an added f projector that was set by agreement with VASP.", "r²SCAN can choose the wrong magnetic order, or give one to a crystal that really has none."], "caution": "Some of these results are doubtful; see the notes after them.", "values": {"gap_slope_with_pressure_meV_per_GPa": -7.5, "gap_slope_with_log_volume_eV": 0.73, "least_direct_gap_slope_with_log_volume_eV": -1.24, "log_moment_slope_with_log_volume": 0.07, "hydrostatic_bulk_modulus_GPa": 97.1}, "structure": {"origin_choice": 2, "cell": {"a": 6.266, "b": 9.402, "c": 6.958}, "sites": [["Er", "2a", 0.25, 0.25, 0.2641], ["Cu", "2a", 0.25, 0.25, 0.7942], ["Cu", "4c", 0, 0, 0], ["Se", "4e", 0.25, 0.5616, 0.5892], ["Cl", "2b", 0.25, 0.75, 0.1436], ["O", "4e", 0.25, 0.1121, 0.9969], ["O", "4e", 0.25, 0.1195, 0.5734], ["O", "8g", 0.0375, 0.5893, 0.7387]], "relaxed_in": "r²SCAN", "starting_structure": "a measured one from the Crystallography Open Database"}, "ground_state": {"method": "r²SCAN", "program": "our DFT code", "energy_above_hull_meV_per_atom": 0, "band_gap_eV": 1.03, "magnetic_order_without_4f_moments": "ferromagnetic", "kind_of_order_is_decided_in_this_method": false}, "notes_on_the_results": {"notes": ["With 2% less and more volume (steps of 0.02 in ln V), and the shape and atoms relaxed, in the same magnetic order, the pressure changes by +2.06 and −1.82 GPa, which is a bulk modulus of 97.1 GPa. Each 1% of volume changes a by 0.26%, b by 0.31% and c by 0.43%.", "The r²SCAN gap changes by −14 meV when squeezed and by +15 meV when stretched, so dE/d ln V is 0.73 eV and dE/dP is −7.5 meV per GPa.", "The least direct gap changes by +26 meV when squeezed and by −24 meV when stretched, so its dE/d ln V is −1.24 eV and its dE/dP is 12.7 meV per GPa.", "The integral of the spin density's size, which is 0.21 μB per atom, changes by −0.13% when squeezed and by +0.15% when stretched, so d ln m/d ln V is 0.07. The net moment doesn't change.", "A slope of under 1 eV in the volume is within the method's error, so even its sign is unsure.", "The remaining notes are on the crystal's structure and ground state.", "The magnetic order is undecided, since the lowest states are too close to rank with confidence.", "The gap depends on the order: in r²SCAN and on the same k-points, another state, with opposed spins and no net moment, has a gap that is 0.11 eV wider.", "Without a U, the gap in r²SCAN of a compound with moments on an open d shell can be several times too narrow."]}, "run_times": {"this_property": ["Our DFT code, r²SCAN relaxation in a fixed cell, 6 runs (30 atoms, 96 k-points, spin-polarised): from 41 s to 96 s (both of those: 5 steps) on 16 vCPUs, summing to 7.0 min.", "Our DFT code, r²SCAN single point with band energies, 3 runs (30 atoms, 96 k-points, spin-polarised): from 32 s (bands at 76 k-points) to 72 s (bands at 54 k-points) on 16 vCPUs, summing to 2.5 min.", "Together these used 2.5 vCPU-hours."]}}